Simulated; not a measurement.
{"formula": "Cs3BeF5", "space_group": "I4/mcm", "property": "orbital make-up of the electronic states", "method": {"name": "r²SCAN, with Löwdin's projections of the states", "program": "our DFT code", "known_error": "In our tests on 61 crystals, our DFT code and VASP agreed within 0.05 eV on a centre and 1 point on a share nine times in ten, but another choice of orbitals often changes a share by 10 to 60% of itself, and typically moves a centre by 0.1 eV, or by 0.3 for an early metal's d and 0.7 for a metal's p."}, "notes": ["Our DFT code projects the states on free atoms' orbitals, made orthogonal by Löwdin's method, and our own script averages over energy, so counts and shares are approximate.", "A shell's centre is the mean energy of the middle 80% of its filled states, over all its element's atoms, and its marks are the means around their 10% and 90% points. Its count includes its share of the bonds, so a formally empty shell has one too.", "What a shell has below the lowest energy that is counted, as in the 2s bands of N, O and F, is left out, so its count can be short.", "Energies are from the valence-band top, and states are counted down to −12 eV, or −17 for Cs 5p. A shell may have gaps between its marks, so its centre is a mean and needn't be a level. Weight in a distant band can pull a mark far out, and the centre too.", "The shares of the highest filled and the lowest empty state are means over any states that are degenerate with them. Those within 0.3 eV can differ, since a flatter band nearby can outweigh that state.", "The empty d shell of Cs isn't projected on, so the other atoms' shares take in part of that weight.", "These states are calculated without spin–orbit coupling, which would split Cs 5p.", "The remaining notes are on the crystal's structure and ground state.", "The gap of a halide in r²SCAN is typically 25 to 35% too narrow, by our tests."], "caution": "Some of these results are doubtful; see the notes after them.", "values": {"filled_shells": {"Cs 5p": {"electrons_per_atom": 5.9, "centre_eV": -5.29, "lower_mark_eV": -5.8, "upper_mark_eV": -4.2}, "F 2p": {"electrons_per_atom": 5.8, "centre_eV": -1.56, "lower_mark_eV": -3.3, "upper_mark_eV": -0.3}}, "shares_within_0.3_eV_of_the_valence_band_top_percent": {"F 2p": 92, "the rest": 8}, "shares_within_0.3_eV_of_the_conduction_band_bottom_percent": {"F 2p": 1, "the rest": 99}, "shares_of_the_highest_filled_state_percent": {"F 2p": 91, "the rest": 9}, "shares_of_the_lowest_empty_state_percent": {"the rest": 100}}, "structure": {"cell": {"a": 7.917, "c": 11.77}, "sites": [["Cs", "4a", 0, 0, 0.25], ["Cs", "8h", 0.1804, 0.6804, 0], ["Be", "4b", 0, 0.5, 0.25], ["F", "4c", 0, 0, 0], ["F", "16l", 0.1135, 0.6135, 0.3272]], "relaxed_in": "r²SCAN", "starting_structure": "a calculated one from the Alexandria database"}, "ground_state": {"method": "r²SCAN", "program": "our DFT code", "energy_above_hull_meV_per_atom": 0, "magnetic_order": "none"}, "notes_on_the_results": {"notes": ["The highest energy at which Cs 5p holds most of the states is −4.76 eV, and the next band begins 1.15 eV above that.", "The rest of the states lies in shells that aren't named, such as most elements' outer s, or in no orbital, as between the atoms. At the conduction-band bottom it is so large that the named shells are a poor description. Most metals' empty p shells aren't projected on, so their neighbours' counts and shares take in part of that weight."]}, "run_times": {"this_property": ["Our DFT code, r²SCAN single point with density of states (18 atoms, 5×5×5 k-mesh, 10×10×10 k-mesh for the density of states): 37 s on 16 vCPUs (Intel Xeon)."]}}